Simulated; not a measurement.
{"material": "amorphous SiO₂/largely crystalline HfO₂ with an oxide layer of 75% Nb and 25% Be", "family": "dipole layers between amorphous silica and largely crystalline hafnia", "design": {"dopant": "Nb", "codopant": "Be", "share": 25}, "added_cations_1e14_per_cm2": {"Be": 1.81, "Nb": 5.44}, "method": "Learned potentials made this structure. NEP89 quenched the two films, and PET-MAD relaxed them, and then, with every mass set to 25 u, melted the middle of the stack at 5000 K, held it at 3200 K for 4.5 ps, cooled it to 1400 K in 9 ps and then to 100 K, and relaxed it. r²SCAN at 500 eV (PAW, Γ point, dipole correction) then relaxed it for up to 12 steps, towards 0.12 eV/Å. Atoms tagged 0 stayed where the potentials put them, and those tagged 2 moved as one body. The undoped stacks' and crystalline oxides' values were calculated beforehand in the DFT code, with the same PAW files. A threshold shift is the vacuum step of a blank, which is the same stack with a layer of HfO₂, less this stack's.", "check_against_measurements": "This method missed its check: for six elements, differences between mean shifts were 0.32 V off, where 0.25 was allowed and predicting no change gives 0.44. That supports a large change's direction, and not its size. The other quantities are unchecked. No measured shift was compared for Be. No measured shift was compared for Nb.", "limits": "There is no silicon channel, gate metal or fixed charge, and the layer was put at the interface by hand. The potentials have no explicit long-range electrostatics. PET-MAD's energies favour large dipoles more than r²SCAN's do, so it probably exaggerates differences between layers. The slab's free faces can set its gap. The melt's height is fixed by an assumed volume for each oxide, which the added thickness mostly repeats.", "note": "This is one small glass. Its step scatters from glass to glass by 0.6 to 1.2 V, depending on the layer, so only the mean of many is a prediction. A state's shares are as the DFT code divides it among the atoms, and another division would give other shares.", "zero_of_the_shifts": "The blank only adds HfO₂ to HfO₂, which should shift nothing, yet its vacuum step lies 0.26 ± 0.05 V from that of the stack with no layer, for an unknown cause. So the zero of these shifts is unsure by about that much, and those from the blank were mostly more negative than the measured ones. This layer's mean shift is negative from the blank and positive from the stack with no layer, so the calculation doesn't show which way it moves a threshold.", "threshold_shift_of_all_cells_V": {"mean": -0.161, "standard_error": 0.064, "cells": 128, "mean_from_the_stack_with_no_layer": 0.104}, "r2SCAN": {"vacuum_step_hafnia_less_silica_eV": -0.803, "slab_gap_eV": 2.998, "highest_filled_state_shares": {"O": 0.95, "Si": 0.0, "Hf": 0.05, "Nb": 0.0, "Be": 0.0}, "lowest_empty_state_shares": {"O": 0.34, "Si": 0.02, "Hf": 0.01, "Nb": 0.63, "Be": 0.01}, "threshold_shift_V": -0.536, "largest_force_left_eV_per_angstrom": 0.096, "dopants": {"Be": {"effective_coordination_number": 3.29, "oxygen_bond_angstrom": 1.562, "share_of_its_oxygens_on_Si": 0.71, "share_of_its_oxygens_on_Hf": 0.0}, "Nb": {"effective_coordination_number": 4.08, "oxygen_bond_angstrom": 1.876, "share_of_its_oxygens_on_Si": 0.21, "share_of_its_oxygens_on_Hf": 0.67}}, "Si_O_Si_bridges": 42, "oxygens_on_one_Si": 12, "O_O_bonds": 0}, "structure_from_the_learned_potentials": {"cell_angstrom": [10.5, 10.5, 30.0], "elements": "O Si O O O O Si O O O Si O O O Si O O Si O Si O Si O O O Si O Si Si O Si Si O O O O Si O O O O O Si O O O O O Si Si Si Si O O O O O O O O Si O O Si Si Si O O Si O Si O Hf O O O Hf Hf Hf O O O Hf Hf O O O Hf Hf O O Hf O O O O Hf O O Hf Hf Hf O O O O O O Hf O Hf O O O O O Hf O Hf Hf O Hf O Hf O O O O O O Hf O Hf O O O O O Hf Hf O O O O O O O O O Nb O O Be Nb Be Nb O Nb O O O O O Nb O O O O Nb", "tags": "1010111101100101101110101000101111011100001000010010101001000001011011002222222111221221121211111221122211222111212121212121212122112212121112111111111111111111111111111", "positions_angstrom": [[4.897, 0.252, 15.617], [9.276, 6.598, 9.145], [2.217, 0.032, 11.384], [2.996, 5.014, 5.428], [6.996, 2.294, 11.304], [8.158, 8.209, 12.669], [9.652, 4.234, 12.947], [9.547, 9.436, 15.812], [1.563, 6.036, 7.159], [8.684, 6.451, 10.645], [9.025, 1.689, 14.291], [9.256, 2.443, 7.713], [2.486, 1.594, 9.153], [6.077, 9.616, 13.372], [8.118, 1.306, 7.602], [7.714, 10.304, 11.208], [2.723, 8.026, 12.464], [5.619, 5.34, 8.699], [5.065, 3.711, 12.094], [3.23, 0.557, 10.198], [5.535, 5.872, 16.932], [3.418, 9.474, 7.682], [8.82, 1.739, 15.867], [8.483, 7.932, 8.627], [2.769, 2.612, 13.731], [4.455, 5.193, 6.131], [5.246, 6.572, 5.769], [1.819, 4.564, 6.496], [5.017, 0.208, 14.004], [4.248, 5.209, 7.789], [5.63, 0.386, 17.078], [0.114, 2.928, 10.459], [1.301, 2.413, 11.444], [9.883, 4.078, 11.346], [0.328, 7.123, 9.092], [4.141, 5.887, 12.68], [7.58, 9.738, 12.739], [2.062, 6.029, 14.144], [0.644, 3.569, 9.0], [4.739, 2.2, 7.845], [10.146, 8.079, 6.718], [4.772, 8.794, 7.106], [8.159, 6.665, 12.159], [6.522, 4.073, 8.18], [7.016, 1.912, 6.568], [3.622, 9.763, 9.285], [6.17, 6.789, 8.227], [5.574, 1.608, 13.408], [5.922, 2.996, 7.089], [5.887, 7.631, 6.854], [7.932, 1.257, 10.506], [8.675, 8.676, 7.201], [4.477, 1.326, 10.952], [8.685, 10.321, 7.25], [9.502, 1.714, 10.407], [0.257, 4.085, 6.392], [2.465, 3.141, 7.017], [0.5, 4.285, 13.818], [2.119, 8.528, 7.535], [7.323, 1.287, 9.016], [10.026, 3.853, 7.846], [3.101, 0.407, 6.949], [5.366, 3.873, 5.829], [5.342, 5.264, 11.836], [0.922, 7.451, 7.598], [5.498, 2.193, 11.903], [6.719, 5.946, 12.334], [9.201, 5.213, 8.246], [3.264, 6.97, 13.474], [5.276, 5.442, 10.242], [3.167, 1.871, 7.697], [7.318, 8.254, 6.364], [9.743, 2.441, 23.042], [8.388, 9.444, 24.503], [3.138, 5.94, 24.513], [8.388, 5.94, 24.504], [9.756, 5.939, 23.036], [7.087, 4.188, 24.142], [9.756, 9.442, 23.034], [8.431, 4.416, 19.17], [1.694, 3.471, 19.808], [10.23, 5.828, 15.789], [1.841, 7.69, 24.142], [7.093, 7.691, 24.134], [5.51, 7.63, 19.481], [8.33, 0.704, 22.552], [5.938, 2.443, 24.57], [5.396, 3.818, 17.236], [10.206, 7.816, 20.193], [3.08, 4.183, 22.561], [1.425, 0.688, 16.584], [1.834, 0.692, 24.15], [4.178, 7.563, 14.716], [1.635, 7.927, 19.841], [5.572, 4.327, 19.221], [7.695, 4.114, 16.801], [1.716, 2.234, 17.995], [0.686, 2.441, 24.572], [5.609, 4.188, 22.758], [3.568, 4.222, 20.026], [10.334, 4.106, 20.021], [4.504, 5.941, 23.04], [0.36, 4.188, 22.759], [5.948, 5.946, 24.562], [8.083, 7.014, 16.975], [7.278, 2.126, 19.7], [3.092, 7.693, 22.558], [5.608, 0.695, 22.758], [4.492, 2.442, 23.049], [3.63, 3.155, 18.1], [3.832, 0.667, 20.128], [4.298, 5.859, 21.039], [5.949, 9.439, 24.564], [2.101, 0.841, 19.34], [5.619, 7.692, 22.746], [6.956, 9.726, 20.831], [7.087, 0.694, 24.141], [4.414, 2.464, 20.89], [4.503, 9.442, 23.042], [8.533, 9.002, 17.495], [3.13, 2.444, 24.53], [3.576, 7.52, 20.195], [8.331, 4.182, 22.554], [7.044, 4.079, 20.548], [0.697, 5.944, 24.566], [10.392, 8.302, 18.166], [3.137, 9.444, 24.514], [9.591, 2.44, 20.928], [0.36, 0.695, 22.759], [3.079, 0.704, 22.563], [1.528, 7.066, 17.858], [10.034, 5.923, 20.956], [1.835, 4.188, 24.149], [8.38, 2.443, 24.521], [4.696, 0.354, 18.378], [0.37, 7.691, 22.749], [10.257, 2.857, 18.186], [8.343, 7.693, 22.548], [8.358, 0.606, 20.48], [8.35, 2.284, 17.742], [4.126, 9.379, 20.929], [0.696, 9.438, 24.565], [1.638, 8.264, 16.09], [2.782, 5.859, 19.089], [8.278, 7.882, 19.389], [1.676, 3.432, 16.214], [6.694, 9.674, 17.087], [2.794, 5.9, 16.506], [0.142, 1.592, 13.945], [6.871, 7.805, 20.633], [7.038, 5.973, 21.083], [4.353, 3.937, 15.463], [0.489, 5.712, 14.45], [2.62, 4.135, 14.905], [2.559, 9.475, 12.659], [1.713, 1.316, 12.944], [9.776, 9.585, 20.943], [0.838, 9.793, 15.544], [3.489, 8.058, 17.965], [8.638, 3.09, 13.522], [3.522, 0.018, 13.431], [8.78, 0.336, 18.463], [8.376, 0.353, 13.623], [4.214, 7.048, 16.554], [1.242, 9.925, 13.644], [6.284, 1.927, 17.091], [0.054, 5.666, 18.415], [9.154, 5.8, 13.142], [9.012, 5.498, 17.15]]}, "structure_after_r2SCAN": {"cell_angstrom": [10.5, 10.5, 30.0], "elements": "O Si O O O O Si O O O Si O O O Si O O Si O Si O Si O O O Si O Si Si O Si Si O O O O Si O O O O O Si O O O O O Si Si Si Si O O O O O O O O Si O O Si Si Si O O Si O Si O Hf O O O Hf Hf Hf O O O Hf Hf O O O Hf Hf O O Hf O O O O Hf O O Hf Hf Hf O O O O O O Hf O Hf O O O O O Hf O Hf Hf O Hf O Hf O O O O O O Hf O Hf O O O O O Hf Hf O O O O O O O O O Nb O O Be Nb Be Nb O Nb O O O O O Nb O O O O Nb", "tags": "1010111101100101101110101000101111011100001000010010101001000001011011002222222111221221121211111221122211222111212121212121212122112212121112111111111111111111111111111", "positions_angstrom": [[5.136, 0.209, 15.613], [9.276, 6.598, 9.145], [2.331, 0.045, 11.398], [2.996, 5.014, 5.428], [7.118, 2.232, 11.312], [8.308, 8.181, 12.633], [9.674, 4.225, 12.896], [9.858, 9.434, 15.806], [1.563, 6.036, 7.159], [8.658, 6.407, 10.616], [9.216, 1.636, 14.189], [9.256, 2.443, 7.713], [2.486, 1.594, 9.153], [6.261, 9.606, 13.362], [8.118, 1.306, 7.602], [7.799, 10.233, 11.138], [2.798, 8.022, 12.452], [5.619, 5.34, 8.699], [5.281, 3.719, 12.1], [3.292, 0.581, 10.189], [5.929, 5.868, 16.762], [3.418, 9.474, 7.682], [9.06, 1.636, 15.767], [8.483, 7.932, 8.627], [2.989, 2.678, 13.626], [4.455, 5.193, 6.131], [5.246, 6.572, 5.769], [1.819, 4.564, 6.496], [5.193, 0.182, 13.993], [4.248, 5.209, 7.789], [5.93, 0.398, 17.043], [0.146, 2.895, 10.447], [1.36, 2.412, 11.414], [9.869, 4.033, 11.291], [0.328, 7.123, 9.092], [4.057, 5.73, 12.666], [7.74, 9.701, 12.684], [2.201, 6.042, 14.231], [0.644, 3.569, 9.0], [4.739, 2.2, 7.845], [10.146, 8.079, 6.718], [4.772, 8.794, 7.106], [8.133, 6.652, 12.126], [6.522, 4.073, 8.18], [7.016, 1.912, 6.568], [3.622, 9.763, 9.285], [6.17, 6.789, 8.227], [5.704, 1.594, 13.393], [5.922, 2.996, 7.089], [5.887, 7.631, 6.854], [8.009, 1.2, 10.476], [8.675, 8.676, 7.201], [4.547, 1.371, 10.929], [8.685, 10.321, 7.25], [9.58, 1.641, 10.36], [0.257, 4.085, 6.392], [2.465, 3.141, 7.017], [0.576, 4.339, 13.65], [2.119, 8.528, 7.535], [7.323, 1.287, 9.016], [10.026, 3.853, 7.846], [3.101, 0.407, 6.949], [5.366, 3.873, 5.829], [5.334, 5.279, 11.808], [0.922, 7.451, 7.598], [5.618, 2.183, 11.896], [6.597, 6.165, 12.255], [9.201, 5.213, 8.246], [3.346, 6.96, 13.452], [5.198, 5.422, 10.217], [3.167, 1.871, 7.697], [7.318, 8.254, 6.364], [10.192, 2.621, 22.988], [8.837, 9.625, 24.449], [3.586, 6.121, 24.458], [8.836, 6.12, 24.45], [10.205, 6.12, 22.981], [7.535, 4.368, 24.088], [10.204, 9.622, 22.98], [8.848, 4.773, 19.231], [2.081, 3.61, 19.746], [10.362, 5.751, 15.732], [2.29, 7.87, 24.088], [7.542, 7.871, 24.08], [5.991, 7.814, 19.436], [8.778, 0.885, 22.498], [6.387, 2.623, 24.516], [5.775, 3.844, 17.205], [10.69, 8.018, 20.167], [3.528, 4.363, 22.507], [1.686, 0.779, 16.578], [2.282, 0.873, 24.096], [4.418, 7.52, 14.558], [2.105, 8.125, 19.714], [5.96, 4.453, 19.159], [8.022, 4.09, 16.91], [2.049, 2.349, 17.973], [1.134, 2.621, 24.518], [6.057, 4.368, 22.704], [3.965, 4.365, 19.989], [10.74, 4.286, 19.98], [4.952, 6.121, 22.986], [0.809, 4.368, 22.705], [6.397, 6.126, 24.508], [8.381, 7.038, 17.067], [7.76, 2.313, 19.583], [3.541, 7.873, 22.504], [6.056, 0.875, 22.704], [4.94, 2.622, 22.995], [3.996, 3.224, 18.065], [4.185, 0.82, 20.11], [4.723, 6.018, 20.975], [6.398, 9.62, 24.51], [2.45, 0.972, 19.315], [6.067, 7.873, 22.692], [7.403, 9.905, 20.82], [7.535, 0.874, 24.087], [4.832, 2.614, 20.838], [4.952, 9.623, 22.988], [8.86, 9.01, 17.491], [3.578, 2.624, 24.476], [4.047, 7.671, 20.086], [8.779, 4.362, 22.499], [7.438, 4.279, 20.493], [1.145, 6.124, 24.512], [10.775, 8.34, 18.108], [3.586, 9.624, 24.46], [10.013, 2.608, 20.882], [0.808, 0.875, 22.705], [3.527, 0.885, 22.509], [1.947, 7.141, 17.814], [10.554, 6.119, 20.903], [2.284, 4.368, 24.094], [8.829, 2.623, 24.467], [5.025, 0.401, 18.361], [0.819, 7.872, 22.695], [10.549, 2.961, 18.137], [8.792, 7.873, 22.494], [8.807, 0.789, 20.437], [8.712, 2.209, 17.612], [4.553, 9.534, 20.873], [1.144, 9.618, 24.511], [2.024, 8.32, 16.054], [3.183, 5.982, 19.064], [8.74, 8.023, 19.433], [2.031, 3.485, 16.124], [7.038, 9.725, 17.054], [3.208, 5.932, 16.466], [0.331, 1.646, 13.886], [7.306, 7.988, 20.649], [7.411, 6.143, 21.104], [4.706, 3.917, 15.412], [0.696, 5.602, 14.479], [3.007, 4.182, 14.841], [2.675, 9.484, 12.686], [1.891, 1.37, 12.913], [10.239, 9.787, 20.895], [1.14, 9.832, 15.573], [3.968, 8.086, 17.848], [8.736, 3.025, 13.491], [3.701, -0.012, 13.428], [9.163, 0.349, 18.438], [8.606, 0.296, 13.513], [4.63, 7.078, 16.417], [1.417, 9.979, 13.666], [6.598, 1.925, 17.021], [0.52, 5.691, 18.295], [8.977, 5.682, 13.1], [9.316, 5.516, 17.233]]}, "run_times": ["melt and quench of 2 cells with the learned potential PET-MAD, 64 runs (169 atoms): 3,645 to 6,798 s each on 4 vCPUs (AMD EPYC).", "r²SCAN relaxation, 128 runs (169 atoms): 113 to 1,267 s each on 16 vCPUs (AMD EPYC, Intel Xeon).", "HSE06 single point, 4 runs (169 atoms): 490 to 841 s each on 16 vCPUs (AMD EPYC, Intel Xeon)."]}